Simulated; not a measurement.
{"formula": "Bi3PSe3", "space_group": "P2_1/m", "property": "spin–orbit splittings at the band edges", "method": {"name": "r²SCAN with spin–orbit coupling", "program": "dft", "known_error": "In our tests on 11 semiconductors with no atom heavier than tellurium, r²SCAN's split-off energies were typically 5% under the measured ones (in Carrier and Wei, arXiv:cond-mat/0403409), while its gaps are usually too narrow, and its spin splittings have had only one test against measurement (Sakano et al., arXiv:1205.3005)."}, "notes": ["The bands, and so the gap, were made self-consistent with spin–orbit coupling, with no atom moved.", "The crystal has an inversion, which with time reversal keeps every level twofold, so no band's spins are split.", "Coordinates of k are in the reciprocal axes of the conventional cell.", "The remaining notes are on the crystal's structure and ground state.", "The ground state's two gaps alone don't show whether spin–orbit coupling has inverted the bands.", "Without spin–orbit coupling, the gap in r²SCAN+rVV10 of a compound of Pb, Bi or Po can be far wider than the real one, as it is in PbTe and Bi₂Te₃.", "With spin–orbit coupling a gap in r²SCAN+rVV10 is usually too narrow, unless the bands are inverted, so it needn't be nearer the real one than the gap without."], "caution": "Some of these results are doubtful; see the notes after them.", "structure": {"cell": {"a": 8.315, "b": 4.148, "c": 11.948, "beta": 98.57}, "sites": [["Bi", "2e", 0.083, 0.25, 0.356], ["Bi", "2e", 0.232, 0.25, 0.8878], ["Bi", "2e", 0.5999, 0.25, 0.3575], ["P", "2e", 0.18, 0.25, 0.6546], ["Se", "2e", 0.03, 0.25, 0.1307], ["Se", "2e", 0.5267, 0.25, 0.1263], ["Se", "2e", 0.6774, 0.25, 0.6215]], "relaxed_in": "r²SCAN+rVV10", "starting_structure": "a calculated one from the Alexandria database"}, "values": {"r²SCAN_gap_without_the_coupling_eV": 0.72, "r²SCAN_gap_with_the_coupling_eV": 0.13, "valence_top_at": "near k = (0.11, 0, −0.21)", "conduction_bottom_at": "near k = (0.09, 0, −0.18)", "valence_spin_splitting_meV": 0, "valence_spin_splitting_coefficient_α_eV_Å": 0, "conduction_spin_splitting_meV": 0, "conduction_spin_splitting_coefficient_α_eV_Å": 0}, "ground_state": {"method": "r²SCAN+rVV10", "program": "dft", "energy_above_hull_meV_per_atom": 69, "magnetic_order": "none"}, "notes_on_the_results": {"notes": ["In so narrow a gap the coupling may have inverted the bands, which this calculation doesn't check.", "Without the coupling, neither edge is a threefold level that lies clear of the other bands, so no split-off energy is given.", "The remaining notes are on the crystal's structure and ground state.", "The crystal's relaxation moved far from the starting structure."]}, "run_times": {"this_property": ["r²SCAN single point (14 atoms, 24 k-points): 13 s on 4 vCPUs (AMD EPYC).", "r²SCAN single point (14 atoms, 100 k-points): 10 s on 16 vCPUs (AMD EPYC).", "r²SCAN single point with band energies, 4 runs (14 atoms, 60 k-points): from 10 s (bands at 26 k-points) to 21 s (bands at 60 k-points) on 16 vCPUs, summing to 64 s.", "r²SCAN+SOC single point with band energies (14 atoms, 40 k-points, with a search for the band edges over many further k-points): 34 s on 16 vCPUs (AMD EPYC).", "Together these used 30 vCPU-minutes."]}}